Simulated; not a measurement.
{"formula": "PtSiSb", "space_group": "Pbca", "property": "self-trapping of a carrier as a small polaron", "of": {"carrier": "hole"}, "method": {"name": "r²SCAN supercell at one k-point, searched from several distortions in PBEsol, with the carrier's self-interaction avoided by taking its energy from an orbital of the distorted, neutral cell and its forces from a run with a twentieth of it", "program": "VASP 6.6.1, with our DFT code for the permittivities", "known_error": "In 34 cases in oxides and halides, of which only three were free holes, it agreed with measurement on whether a carrier traps itself."}, "notes": ["A starting distortion around a single atom was calculated for Pt, Sb and Si. Much of the valence-band top lies on Pt.", "The values leave out spin–orbit coupling."], "caution": "The crystal's structure or ground state is in some doubt; see the notes after the results.", "structure": {"cell": {"a": 6.358, "b": 6.375, "c": 11.552}, "sites": [["Pt", "8c", 0.0114, 0.1188, 0.1064], ["Si", "8c", 0.1449, 0.7344, 0.5739], ["Sb", "8c", 0.1161, 0.0066, 0.3271]], "relaxed_in": "r²SCAN", "starting_structure": "a measured one from the Crystallography Open Database"}, "values": {"trapping_energy_eV": 0.0}, "ground_state": {"method": "r²SCAN", "program": "our DFT code", "energy_above_hull_meV_per_atom": 0, "magnetic_order": "none"}, "notes_on_the_results": {"notes": ["The supercell has 96 atoms, and its images lie 12.8 Å apart. In that cell, at one mean-value k-point, away from Γ, VASP relaxed five starting distortions with PBEsol, in which none bound the hole, and then the likeliest of them with r²SCAN. In r²SCAN, at that k-point, the undistorted cell's highest filled orbital is 42% on Pt, 35% on Sb and 23% on Si, counting only what lies within spheres about the atoms.", "No self-trapped hole was found. From the likeliest starting structure it spread too far to count as localised in both functionals, even when the forces that it exerts on the atoms were artificially increased. So the trapping energy is given as 0. A large polaron, wider than the cell, isn't ruled out.", "The remaining notes are on the crystal's structure and ground state.", "The ground state's band edges weren't searched for again with spin–orbit coupling, so its gap with that may be too wide.", "Without spin–orbit coupling, a narrow gap in r²SCAN of a compound of Sb, Te, Hg or Tl can be too wide as well as too narrow."]}, "run_times": {"this_property": ["Our DFT code, r²SCAN single point (24 atoms, 18 k-points): 10 s on 4 vCPUs (AMD EPYC).", "Our DFT code, r²SCAN DFPT permittivity and Born charges with their ground state (24 atoms, 18 k-points): 25 min on 4 vCPUs (AMD EPYC).", "Our DFT code, r²SCAN DFPT Γ-point phonons with their ground state (24 atoms, 18 k-points): 31 min on 16 vCPUs (AMD EPYC)."]}}